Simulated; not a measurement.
{"fragment": "SiHF3", "formula": "SiHF3", "face": "NiSi(111)", "about": "Part of a network of reactions for the thermal atomic layer deposition of NiSi on itself. The slab was cut from the crystal at rev-vdW-DF2's lattice (a = 5.156, b = 3.364, c = 5.600 Å), and is 8.2 Å thick, with its lowest 57% of atoms held and Ni and Si outermost. In rev-vdW-DF2 it had the lowest surface energy, by only 1 to 3%, of 39 endings of 9 low-index faces that aren't polar, each in its smallest cell, at chemical potentials midway between those of the film's equilibria with its two neighbouring solids. In rev-vdW-DF2's tests of this slab with Cl, CO and an adatom, a finer k-mesh than the energies' moved an energy of adsorption by up to 0.01 eV (0.8%), a wider cell (where the site was the same) by 0.009 eV (0.7%), and more held layers by 0.03 eV (2.3%), where the percentages are of those energies' mean size.", "method": "Plane-wave PAW DFT. rev-vdW-DF2 made the structures and vibrations, from starts that learned potentials proposed, and r²SCAN+rVV10, optB88-vdW and RPBE are single points on those structures. optB88-vdW is close kin to rev-vdW-DF2, so their agreement shows little, and RPBE has no dispersion, so it binds large fragments too weakly. A star marks what is adsorbed. Each fragment is alone in its cell on a clean face, where a film that grows is crowded and rough. Energies are electronic, with no zero-point energy unless they say so. The slab is Ni42Si48, with its lowest 51 atoms held, in a cell of 1.16 nm² by 27.5 Å, with a dipole correction. Its k-mesh is 2×2 shifted for structures and 3×3 shifted for energies, which are extrapolated from a Gaussian smearing of 0.2 eV. Each energy had a search for lower electronic states. rev-vdW-DF2's also tested for a magnet, and the other methods have spin only where it found one. Free molecules and solids were relaxed in rev-vdW-DF2 too, in cells and meshes of their own, and each method has one cutoff for them and the slab. Atoms count as bonded within 1.22 times the sum of their covalent radii plus 0.1 Å, and hollows of different stacking aren't told apart. Wavenumbers are with the slab held still, so by the reduced mass the stretch of a bond to one of its atoms is too low, by up to about half where that atom is much the lighter.", "search": "The learned potential PET-MAD relaxed 112 starts, which were made by bringing the free molecule down onto the face, so a form that lies behind a barrier isn't among them. It then tried 64 changes to the lowest. Another learned potential relaxed 144 more starts. DFT relaxed 5 of the proposed structures.", "known_errors": ["Against 9 binding energies of H, O and small molecules on Ru, Rh and Ir, derived from measurements, the mean absolute error was 0.33 eV (29% of the mean size) in rev-vdW-DF2, 0.49 (43%) in r²SCAN+rVV10, 0.33 (29%) in optB88-vdW and 0.29 (25%) in RPBE. In rev-vdW-DF2, all of them were too strong. RPBE's error is mostly that of NH₃ and two alkanes, which it binds too weakly or not at all. In rev-vdW-DF2, 7 differences between them of over 0.2 eV (0.61 on average) were 25% off, and 100% had the right sign. So rev-vdW-DF2 missed our pass mark (0.2 eV and 25%, with differences under 50% off and 85% right in sign). Trends between faces are barely tested. No measured case had a halogen, a precursor or a large ligand, or was on Mo or a compound.", "A random 75 early fragments were searched again, about three times as hard and from another seed. In rev-vdW-DF2 that found a state over 0.1 eV lower (3% of a mean formation energy) in 6 of them, by at most 0.8 eV. The larger ones among them had had about 50 to 65 starts on PET-MAD, where later ones have 112."], "adsorption_energy_eV": {"reaction": "SiHF3(g) → SiHF3*", "rev-vdW-DF2": -0.24, "r²SCAN+rVV10": -0.28, "optB88-vdW": -0.31, "RPBE": 0.09, "range": "0.40 eV, 174% of their mean size (0.07 eV without RPBE)", "signs": "differ, but only by RPBE's"}, "formation_energy_eV": {"reaction": "3 HF(g) + SiH4(g) → SiHF3* + 3 H2(g)", "rev-vdW-DF2": -4.15, "r²SCAN+rVV10": -4.43, "optB88-vdW": -4.38, "RPBE": -3.43, "range": "1.00 eV, 24% of their mean size (0.28 eV without RPBE)", "signs": "agree"}, "desorption": {"about": "Whole, by detailed balance with an ideal gas, assuming that every collision sticks with no barrier, on 15 sites a nm². It may react sooner. The adsorbate's atoms vibrate harmonically on a rigid slab, with imaginary modes and those under 50 cm⁻¹ raised to that, which understates the entropy of what is loosely bound.", "°C": [200, 300, 400], "rev-vdW-DF2_zero_point_change_on_adsorbing_eV": 0.02, "free_energy_of_adsorption_at_10_Pa_eV": {"rev-vdW-DF2": [0.86, 1.07, 1.28], "r²SCAN+rVV10": [0.82, 1.03, 1.24], "optB88-vdW": [0.78, 1.0, 1.21]}, "log10_rate_constant_per_s": {"rev-vdW-DF2": [13.1, 13.3, 13.5], "r²SCAN+rVV10": [12.6, 13.0, 13.1], "optB88-vdW": [12.3, 12.7, 12.9], "range": [0.8, 0.6, 0.6]}, "unbound_at_this_structure_or_too_weakly_bound_for_a_rate_in": ["RPBE"]}, "in_rev-vdW-DF2": {"bonded": "no bond to the slab", "bonds_to_the_slab_Å": "none, and the nearest contact is 3.36 Å", "own_bonds_Å": {"F1–Si2": 1.59, "Si2–H3": 1.47, "Si2–F4": 1.59, "Si2–F5": 1.58}, "bader_charge_e": -0.05, "bader_charges_e": {"F1": -0.86, "Si2": 3.15, "H3": -0.64, "F4": -0.86, "F5": -0.84}, "work_function_eV": {"clean": 4.92, "with_it": 4.92}, "largest_move_of_a_slab_atom_Å": 0.02, "wavenumbers_cm-1": "15 21 29 39 41 43 288 291 395 793 798 806 930 948 2300", "structure_Å": "F1 0.00 0.00 2.66; Si2 -0.61 -1.27 3.39; H3 -2.07 -1.32 3.24; F4 0.08 -2.56 2.78; F5 -0.20 -1.19 4.92"}, "run_times": ["a search for a fragment's poses with the learned potential PET-MAD (95 atoms): 735 s on 16 vCPUs (AMD EPYC).", "relaxations with a learned potential, and not DFT (95 atoms): 20 s on one shared H100.", "rev-vdW-DF2 relaxation of a slab, 6 runs (90 to 95 atoms): 40 to 181 s each on 16 vCPUs (AMD EPYC).", "rev-vdW-DF2 single point on a slab, with a search for lower electronic states, 3 runs (90 to 95 atoms): 25 to 517 s each on 16 vCPUs (AMD EPYC).", "r²SCAN+rVV10 single point on a slab, with a search for lower electronic states, 2 runs (90 to 95 atoms): 171 to 257 s each on 16 vCPUs (AMD EPYC).", "optB88-vdW single point on a slab, with a search for lower electronic states, 2 runs (90 to 95 atoms): 38 to 78 s each on 16 vCPUs (AMD EPYC).", "RPBE single point on a slab, with a search for lower electronic states, 2 runs (90 to 95 atoms): 40 to 72 s each on 16 vCPUs (AMD EPYC).", "rev-vdW-DF2 force constants of an adsorbate by finite differences in the DFT code (95 atoms): 687 s on 16 vCPUs (AMD EPYC)."]}